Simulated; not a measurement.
{"formula": "BaTiO3", "space_group": "R3m", "property": "point defect", "of": {"defect": "interstitial Ni"}, "method": {"name": "r²SCAN supercell at one k-point, searched from several starting structures in PBEsol, relaxed in VASP, given its energies by single points in our DFT code, corrected for its size, and set against HSE06's band edges, with VASP's changes of energy in a larger supercell of 130 atoms", "program": "VASP 6.6.1 for the supercells' structures, with our DFT code for their energies, our DFT code for the band edges and the permittivity, and pydefect 0.10.1 for the correction", "known_error": "Twenty-nine levels of Ti to Cu, nearly all in tetrahedral semiconductors, were 0.2 eV from measured ones on average, but both in gaps of over 3.5 eV were 0.8 too high; formation energies were 0.5 eV off for Schottky and Frenkel pairs, nearly all in halides, and a like calculation of neutral oxygen vacancies was 0.8 eV off; those tests had no larger supercell. All those tests but the oxygen vacancies' had VASP's energies for the supercells, and not our DFT code's. The cells weren't relaxed again in our DFT code, which would usually change the energies only slightly. A capture's relaxation and emission peak are more sensitive to that."}, "notes": ["Charges from +4 to 0 were calculated, in a supercell of 60 atoms whose images lie 9.8 Å apart. There, at one mean-value k-point, away from Γ, VASP relaxed 30 defect structures with PBEsol, and then, with r²SCAN, the best at each charge that the defect held. A relaxation stops, often at its first step in the second functional, once it is predicted to gain under 4 meV more in the first or 8 meV in the second, and that gain is counted. One that runs out of steps may have up to 50 meV left. The size correction (after Kumagai and Oba) uses a static permittivity of 24 to 46 by axis.", "The remaining notes are on the crystal's structure and ground state.", "The gap in r²SCAN is typically 20 to 30% too narrow, by our tests."], "caution": "Some of these results are doubtful; see the notes after them.", "structure": {"cell": {"a": 5.68, "c": 6.994}, "sites": [["Ba", "3a", 0, 0, 0], ["Ti", "3a", 0, 0, 0.4865], ["O", "9b", 0.1635, 0.8365, 0.3496]], "relaxed_in": "r²SCAN", "starting_structure": "a measured one from the Crystallography Open Database"}, "values": {"host_band_gap_eV": 3.96, "stable_charges": [4, 3, 2, 1, 0], "further_charges_may_be_stable": true, "transition_levels": [{"charges": "+4/+3", "above_valence_band_eV": 0.6, "below_conduction_band_eV": 3.36}, {"charges": "+3/+2", "above_valence_band_eV": 1.07, "below_conduction_band_eV": 2.89}, {"charges": "+2/+1", "above_valence_band_eV": 2.85, "below_conduction_band_eV": 1.11}, {"charges": "+1/0", "above_valence_band_eV": 3.91, "below_conduction_band_eV": 0.05}], "formation_energy_with_fermi_level_at_valence_band_top_eV": {"+4": -3.88, "+3": -3.28, "+2": -2.2, "+1": 0.65, "0": 4.56}, "formation_energy_with_fermi_level_in_mid_gap_eV": 1.76, "growth_for_these_energies": {"favours_the_defect": "most", "chemical_potentials_from_elements_at_0_K_eV": {"Ni": 0.0}, "in_equilibrium_with": ["elemental Ni"]}, "unpaired_electrons": {"+4": 2, "+3": 1, "+2": 0, "+1": 1, "0": null}, "capture_of_a_carrier": {"charge_before": 1, "captures": "hole", "zero_phonon_line_eV": 2.85, "relaxation_energy_eV": 1.29, "mean_phonon_energy_meV": 60, "huang_rhys_factor": 21.6, "classical_barrier_to_nonradiative_capture_eV": 0.47, "emission_peak_if_radiative_eV": 1.56, "emission_width_at_300_K_eV": 0.72}}, "ground_state": {"method": "r²SCAN", "program": "our DFT code", "energy_above_hull_meV_per_atom": 0, "magnetic_order": "none"}, "notes_on_the_results": {"notes": ["Aligned by the mean electrostatic potential, HSE06's valence-band top lies 0.71 eV below r²SCAN's, and its conduction-band bottom 0.42 eV above r²SCAN's, whose gap is 2.82 eV with the supercell's settings. Unless it is said below, a deep level stays put while those edges move, so its depth changes by that edge's shift.", "The formation energies and levels are from single points in our DFT code with r²SCAN, at the same k-point, on the structures that VASP relaxed: the perfect cell's and the defect's at charges of +4, +3, +2, +1 and 0. The elements' energies are our DFT code's too, as the chemical potentials are. The structures, the spins, the orbitals that decide which states count, the changes in the larger supercell and the relaxation that follows a capture are VASP's. So are r²SCAN's own gap and band edges above, and the energy by which the perfect crystal traps a carrier, which therefore compares only roughly with the energies here.", "With r²SCAN, VASP also relaxed the states that are stable or nearly so in a larger supercell, of 130 atoms whose images lie 12.7 Å apart, and corrected them likewise. That changed their energies by +0.23 eV at +4, +0.12 eV at +3, 0.00 eV at +2, −0.09 eV at +1 and −0.13 eV at 0. The results include those changes, while the structures, the relaxation that follows a capture and any other state's energy are the first cell's. Counting from the valence-band top, the first cell alone gave (+4/+3) at 0.71 eV; (+3/+2) at 1.20 eV; (+2/+1) at 2.94 eV; (+1/0) at 3.95 eV. A still larger cell might move (+4/+3) and (+3/+2) by up to as much again, either way.", "At a charge of +2, it has 4 O at 1.88 Å. At a charge of +1, with one unpaired electron and 73% of the atoms' spin on one Ni, it has 4 O at 1.97 to 2.03 Å. At a charge of +3, with one unpaired electron and 53% of the atoms' spin on one Ni, it has 4 O at 1.79 to 1.87 Å. At a charge of +4, with two unpaired electrons and 32% of the atoms' spin on one Ni, it has 4 O at 1.80 Å. At a charge of 0, it has 2 O at 1.86 Å.", "At a charge of +1 the defect can capture a hole from the valence-band top, which frees 2.85 eV. The atoms then move, by 1.8 amu^½ Å in mass-weighted distance, and give 1.29 eV to phonons, so the emission peaks at 1.56 eV. Of that relaxation, 0.43 eV is the correction for the cell's size, mostly for the ions' polarisation beyond it. The motion and its forces are only those within the cell. By the forces that set off that motion, the phonons' mean energy is 60 meV, and so the Huang–Rhys factor is 22. That makes the band 0.65 eV wide at half its height in the cold, and 0.72 eV at 300 K. The two states' parabolas cross 0.47 eV up, which is the classical barrier to capture without light. Any error in HSE06's gap passes into these energies. Stiff modes rule the phonons' mean energy, so the Huang–Rhys factor is a lower bound. This isn't the light of a transition within Ni's own d or f shells, which wasn't calculated. The hole is taken from its band's edge, though by this method it first traps itself in this crystal, by 0.29 eV, which would lower the zero-phonon line by as much. In our tests in GaN, this method's emission peaks were 0.15 to 0.9 eV too low.", "Where Ni has a partly filled d or f shell, its levels are less sure, since r²SCAN misplaces such a shell. At a charge of 0 a state with two unpaired electrons lay lowest in PBEsol, but had some of its charge in a band. So the one that was kept, with no unpaired electrons, may be an excited state, and that charge more stable than it seems. No run was made at a negative charge, since the search stops where PBEsol shows no level of the defect's own for more electrons, so such a state isn't ruled out.", "With the Fermi level less than 1.10 eV above the valence-band top its energy is below zero, so it would form until it had pushed the Fermi level back.", "The level (+4/+3) lies inside r²SCAN's own valence band, and would leave the gap if it moved with that edge to HSE06's. The level (+1/0) lies inside r²SCAN's own conduction band, and would leave the gap if it moved with that edge to HSE06's. No charge more positive than +4 was calculated, though it may reach one, so a level may be missing, and the formation energy too high. Only its likeliest places were calculated, so a lower one may have been missed. Only the nearest neighbours are listed, so longer bonds may be left out. In such a compound of Ti, HSE06's gap may be too wide as well as too narrow, and the levels' depths err with it. The edges' error also passes into the formation energies of charged states, and of those with a shallow or localised carrier.", "The functionals r²SCAN, HSE06 and DD-RSH-CAM agree that this defect can turn positive (a donor level), but not on its charges: in r²SCAN and DD-RSH-CAM it is stable at a charge of +4, +3, +2, +1 and 0; in HSE06 at +3, +2, +1 and 0. A level counts here however deep it is, and needn't dope the crystal. Further charges may be stable in each. Of the levels that can be compared, (+1/0) differs most: r²SCAN and DD-RSH-CAM put it 99% and 69% of the way up their gaps, and differ by 30% of the gap. Levels that aren't settled in HSE06 are left out of this comparison, and the functionals may differ more on those. These results aren't independent: each hybrid starts from r²SCAN's structures and spins and tries no other charge, and r²SCAN takes HSE06's band edges. The programs differ too, since r²SCAN's energies are our DFT code's and a hybrid's are VASP's, which can account for part of any disagreement. In r²SCAN, the two programs put this defect's levels up to 0.09 eV apart, or 2.4% of the gap."]}, "run_times": {"this_property": ["Our DFT code, r²SCAN single point, 8 runs: from 6 s (5 atoms, 128 k-points) to 78 s (61 atoms, 1 k-point, spin-polarised, charged cell) on 4 vCPUs, summing to 6.0 min.", "Our DFT code, HSE06 single point with band energies (5 atoms, 128 k-points, bands at 2 k-points): 14 s on 16 vCPUs (AMD EPYC).", "Our DFT code, r²SCAN single point with band energies (5 atoms, 250 k-points, bands at 4 k-points): 6 s on 4 vCPUs (AMD EPYC).", "Our DFT code, r²SCAN DFPT Γ-point phonons, permittivity and Born charges with their ground state (5 atoms, 128 k-points, further k-points of its own for the field's response): 19 s on 4 vCPUs (AMD EPYC).", "pydefect, finite-size charge corrections, 33 runs: 2 to 4 s each on 4 vCPUs, summing to 70 s.", "Its runs, timed or not, include those on the perfect crystal, and any on an element, but not those behind its hull of competing phases."]}}